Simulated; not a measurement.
{"formula": "ZrNi2", "space_group": "Fd-3m", "property": "surface energy and work function", "of": {"face": "(1 1 1)", "terminations": ["3 Ni, with Zr at 1.50 Å beneath it as cut", "Zr, with Ni at 0.50 Å beneath it as cut"]}, "method": {"name": "r²SCAN on a slab", "program": "dft", "known_error": "In our r²SCAN tests, work functions were 0.2 eV too low on average and up to 0.7 (37 faces of 16 crystals), and five elements' mean surface energies within 21% of measurement; compounds' are untested."}, "notes": ["The slab has no spin, so any moment that Ni would take up at the face is left out.", "The surface stress is rough: in our test on one face of a metal, it went from 0.8 to 1.9 N/m with the mesh and the thickness.", "The cut breaks 43.5 Zr–Ni (2.87 Å), 14.5 Ni–Ni (2.44 Å) and 4.8 Zr–Zr (2.99 Å) bonds per nm², for the two new faces together.", "The slab's two sides differ, so its energy and stress are their means, and any pair of numbers is in the order of the terminations.", "The slab is bare and stoichiometric. A learned potential (PET-OMat) chose its cut and starting positions, from which r²SCAN relaxed it, with its middle held. A reconstruction may have been missed, and no other thickness was tried.", "The remaining notes are on the crystal's structure and ground state.", "A real form can lie above another if it is made at high pressure or temperature. DFT can also misrank two forms, as r²SCAN puts rutile above anatase, and hcp Co above bcc."], "values": {"mean_surface_energy_J_per_m2": 2.13, "work_function_eV": [4.77, 4.01], "mean_tensile_surface_stress_averaged_over_directions_N_per_m": 1.7, "outer_atoms_move_out_from_slab_middle_A": [{"Ni": -0.18}, {"Zr": -0.1}]}, "structure": {"origin_choice": 2, "cell": {"a": 6.913}, "sites": [["Zr", "8a", 0.125, 0.125, 0.125], ["Ni", "16d", 0.5, 0.5, 0.5]], "relaxed_in": "r²SCAN", "starting_structure": "a calculated one from the Materials Project", "slab": {"atoms": 24, "thickness_A": 16.0, "surface_cell": {"a": 4.89, "b": 4.89, "gamma": 120.0}}}, "ground_state": {"method": "r²SCAN", "program": "dft", "energy_above_hull_meV_per_atom": 56, "magnetic_order": "none"}, "notes_on_the_results": {"notes": ["Another cut of this face gives 2.11 J/m², as the mean of its two sides.", "The remaining notes are on the crystal's structure and ground state.", "Another structure of this formula, one from Alexandria in space group Cmcm, lies 40 meV per atom below the crystal."]}, "run_times": {"this_property": ["The learned potential PET-OMat, first guess at the structure, which DFT may not use (6 atoms): 11 s on 4 vCPUs (AMD EPYC).", "The learned potential PET-OMat, screening and relaxations of candidate slabs, 3 runs (at most 112 atoms): from 36 s (1 face) to 3.2 min (7 faces) on 16 vCPUs, summing to 4.7 min.", "r²SCAN relaxation in a fixed cell, 6 runs (cell with vacuum): from 31 s (24 atoms, 64 k-points, 5 steps) to 3.5 min (48 atoms, 40 k-points, 5 steps) on 16 vCPUs (AMD EPYC), summing to 9.9 min.", "r²SCAN single point, 9 runs: from 26 s (12 atoms, 1,216 k-points) to 3.2 min (60 atoms, 48 k-points, cell with vacuum) on 16 vCPUs (AMD EPYC), summing to 13 min.", "r²SCAN single point, 2 runs (6 atoms): 54 s (2,448 k-points) and 85 s (2,592 k-points) on 4 vCPUs (AMD EPYC).", "Together these used 7.4 vCPU-hours.", "These runs were for 6 cuts of its faces together."]}}